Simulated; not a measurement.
{"formula": "Li2Ge3I8", "space_group": "C2/m", "property": "orbital make-up of the electronic states", "method": {"name": "r²SCAN+rVV10, with Löwdin's projections of the states", "program": "our DFT code", "known_error": "In our tests on 61 crystals, our DFT code and VASP agreed within 0.05 eV on a centre and 1 point on a share nine times in ten, but another choice of orbitals often changes a share by 10 to 60% of itself, and typically moves a centre by 0.1 eV, or by 0.3 for an early metal's d and 0.7 for a metal's p."}, "notes": ["Our DFT code projects the states on free atoms' orbitals, made orthogonal by Löwdin's method, and our own script averages over energy, so counts and shares are approximate.", "A shell's centre is the mean energy of the middle 80% of its filled states, over all its element's atoms, and its marks are the means around their 10% and 90% points. Its count includes its share of the bonds, so a formally empty shell has one too.", "Energies are from the valence-band top, and states are counted down to −17 eV. A shell may have gaps between its marks, so its centre is a mean and needn't be a level. Weight in a distant band can pull a mark far out, and the centre too.", "The shares of the highest filled and the lowest empty state are means over any states that are degenerate with them. Those within 0.3 eV can differ, since a flatter band nearby can outweigh that state.", "The rest of the states lies in shells that aren't named, such as most elements' outer s, or in no orbital, as between the atoms. Most metals' empty p shells aren't projected on, so their neighbours' counts and shares take in part of that weight.", "These states are calculated without spin–orbit coupling, which would split I 5p.", "The remaining notes are on the crystal's structure and ground state.", "The gap of a halide in r²SCAN+rVV10 is typically 25 to 35% too narrow, by our tests.", "With spin–orbit coupling a gap in r²SCAN+rVV10 is usually too narrow, so it needn't be nearer the real one than the gap without."], "structure": {"cell": {"a": 14.725, "b": 8.459, "c": 7.348, "beta": 109.66}, "sites": [["Li", "4i", 0.2459, 0, 0.4675], ["Ge", "2a", 0, 0, 0], ["Ge", "4h", 0, 0.2584, 0.5], ["I", "4i", 0.1285, 0, 0.7589], ["I", "4i", 0.3764, 0, 0.2549], ["I", "8j", 0.1255, 0.2492, 0.2522]], "relaxed_in": "r²SCAN+rVV10", "starting_structure": "a calculated one from the Alexandria database"}, "values": {"filled_shells": {"Ge 4s": {"electrons_per_atom": 2.0, "centre_eV": -6.57, "lower_mark_eV": -9.5, "upper_mark_eV": -0.5}, "Ge 4p": {"electrons_per_atom": 1.9, "centre_eV": null, "lower_mark_eV": null, "upper_mark_eV": -2.0}, "I 5p": {"electrons_per_atom": 5.3, "centre_eV": -2.07, "lower_mark_eV": -4.0, "upper_mark_eV": -0.8}}, "shares_within_0.3_eV_of_the_valence_band_top_percent": {"I 5p": 78, "Ge 4s": 20, "Ge 4p": 1, "the rest": 1}, "shares_within_0.3_eV_of_the_conduction_band_bottom_percent": {"Ge 4p": 66, "I 5p": 17, "the rest": 17}, "shares_of_the_highest_filled_state_percent": {"I 5p": 77, "Ge 4s": 22, "the rest": 1}, "shares_of_the_lowest_empty_state_percent": {"Ge 4p": 64, "I 5p": 15, "the rest": 20}}, "ground_state": {"method": "r²SCAN+rVV10", "program": "our DFT code", "energy_above_hull_meV_per_atom": 16, "magnetic_order": "none"}, "notes_on_the_results": {"notes": ["Part of Ge 4p lies far down, among the s bands, which pull its lower mark down to −11.2 eV, and can pull its centre too, which comes out at −3.83 eV, so neither is given as a value."]}, "run_times": {"this_property": ["Our DFT code, r²SCAN+rVV10 single point with density of states (13 atoms, 4×4×4 k-mesh, 8×8×8 k-mesh for the density of states): 66 s on 16 vCPUs (Intel Xeon)."]}}